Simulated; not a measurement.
{"formula": "ScSbO3", "space_group": "R3m", "property": "infrared spectrum", "method": {"name": "r²SCAN, from the harmonic vibrations at Γ and the Born charges", "program": "dft", "known_error": "In our tests of r²SCAN on 200 measured infrared and Raman lines of 41 crystals, half of the frequencies were within 1.6% and nine in ten within 7%, soft ones worst, but no intensity was compared with a measurement."}, "notes": ["By symmetry, the optical modes are 3A1 + 4E, seen in both Raman and infrared spectra; and A2, seen in neither.", "Only a few kinds of bond are examined in naming a mode's motion, so it may also stretch others.", "The lines are at their harmonic, transverse frequencies. Stability away from Γ wasn't calculated. Intensities are areas, averaged over directions and for a mole of the formula as it's written. A relative one has the largest as 100, and is null where symmetry forbids the line. Brackets give the direction of the field that is absorbed. Only the main shares of the kinetic energy are given.", "The values leave out spin–orbit coupling.", "The remaining notes are on the crystal's structure and ground state.", "The gap in r²SCAN is typically 20 to 30% too narrow, by our tests."], "structure": {"cell": {"a": 5.857, "c": 7.466}, "sites": [["Sc", "3a", 0, 0, 0], ["Sb", "3a", 0, 0, 0.3939], ["O", "9b", 0.182, 0.818, 0.8879]], "relaxed_in": "r²SCAN", "starting_structure": "a calculated one from the Alexandria database"}, "values": {"infrared_active_lines": 7, "strongest_line_cm-1": 523, "its_intensity_km_per_mol": 2187, "total_intensity_km_per_mol": 4769, "highest_polar_longitudinal_frequency_cm-1": 705, "lines": [{"frequency_cm-1": 191, "symmetry": "A2", "relative_intensity": null, "raman_active": false, "kinetic_energy": "O 100%"}, {"frequency_cm-1": 197, "symmetry": "E (⊥ c)", "relative_intensity": 4, "raman_active": true, "kinetic_energy": "Sb 36%, O 33%, Sc 31%"}, {"frequency_cm-1": 270, "symmetry": "A1 (∥ c)", "relative_intensity": 2, "raman_active": true, "kinetic_energy": "Sc 68%, Sb 28%"}, {"frequency_cm-1": 295, "symmetry": "E (⊥ c)", "relative_intensity": 60, "raman_active": true, "kinetic_energy": "O 61%, Sc 39%"}, {"frequency_cm-1": 429, "symmetry": "A1 (∥ c)", "relative_intensity": 51, "raman_active": true, "kinetic_energy": "O 78%", "motion": "stretches Sc–O"}, {"frequency_cm-1": 448, "symmetry": "E (⊥ c)", "relative_intensity": 1, "raman_active": true, "kinetic_energy": "O 91%", "motion": "stretches Sc–O"}, {"frequency_cm-1": 523, "symmetry": "E (⊥ c)", "relative_intensity": 100, "raman_active": true, "kinetic_energy": "O 93%", "motion": "stretches Sc–O and Sb–O"}, {"frequency_cm-1": 669, "symmetry": "A1 (∥ c)", "relative_intensity": 0, "raman_active": true, "kinetic_energy": "O 97%", "motion": "stretches Sc–O and Sb–O"}]}, "ground_state": {"method": "r²SCAN", "program": "dft", "energy_above_hull_meV_per_atom": 67, "magnetic_order": "none"}, "notes_on_the_results": {"notes": ["The Born charges, as means over directions and each element's atoms, are 3.96 for Sc, 3.18 for Sb and −2.38 for O. A line's dipole needn't follow from the mean Born charges, since their principal values run from −3.52 to −1.50 for O."]}, "run_times": {"this_property": ["r²SCAN DFPT Γ-point phonons, permittivity and Born charges with their ground state (5 atoms, 112 k-points, further k-points of its own for the field's response): 30 s on 4 vCPUs (Intel Xeon)."]}}